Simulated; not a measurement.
{"formula": "BaCuTaS4", "space_group": "P2_1/m", "property": "electric field gradients and quadrupole couplings", "method": {"name": "r²SCAN+rVV10", "program": "dft", "known_error": "In our tests on 74 crystals, 83 quadrupole couplings of various elements lay typically 10% from the measured ones, and within 25% four times in five, though small ones can be far off."}, "notes": ["The gradients are for atoms at rest. Vzz is the tensor's principal value of largest size. A coupling is the size of eQVzz/h, for the isotope's tabulated quadrupole moment Q (Stone, IAEA, INDC(NDS)-0833, 2021). A site's number counts its element's sites in the structure's order.", "Spin–orbit coupling is left out, which can move the gradients at and beside Ta. In our tests it moved some heavy elements' by next to nothing, and Bi's in Bi₂Se₃ by over half.", "The remaining notes are on the crystal's structure and ground state.", "r²SCAN+rVV10 puts Cu's and Ag's filled d levels too high, so such a compound's gap is typically 0.6 to 1.1 eV too narrow, and can close."], "values": {"sites": {"Ba": {"Vzz_1e21_V_per_m2": 4.4, "asymmetry": 0.35, "isotope": "137Ba", "quadrupole_coupling_size_MHz": 25.1, "highest_NQR_line_MHz": 12.8}, "Cu": {"Vzz_1e21_V_per_m2": -2.79, "asymmetry": 0.01, "Vzz_axis": "at 17° to its shortest bond (to S)", "isotope": "63Cu", "quadrupole_coupling_size_MHz": 14.8, "highest_NQR_line_MHz": 7.42}, "Ta": {"Vzz_1e21_V_per_m2": -16.1, "asymmetry": 0.37, "isotope": "181Ta", "quadrupole_coupling_size_MHz": 1235, "highest_NQR_line_MHz": 261}, "S1": {"Vzz_1e21_V_per_m2": 5.89, "asymmetry": 0.37, "isotope": "33S", "quadrupole_coupling_size_MHz": 9.88, "highest_NQR_line_MHz": 5.06}, "S2": {"Vzz_1e21_V_per_m2": 2.66, "asymmetry": 0.26, "isotope": "33S", "quadrupole_coupling_size_MHz": 4.46, "highest_NQR_line_MHz": 2.26}, "S3": {"Vzz_1e21_V_per_m2": 5.49, "asymmetry": 0.21, "isotope": "33S", "quadrupole_coupling_size_MHz": 9.2, "highest_NQR_line_MHz": 4.63}}}, "structure": {"cell": {"a": 5.49, "b": 7.136, "c": 9.16, "beta": 107.48}, "sites": [["Ba", "2e", 0.1905, 0.25, 0.355], ["Cu", "2e", 0.6507, 0.25, 0.7896], ["Ta", "2e", 0.1531, 0.25, 0.7921], ["S", "2e", 0.0059, 0.25, 0.9964], ["S", "2e", 0.7979, 0.25, 0.5767], ["S", "4f", 0.3885, 0.5074, 0.7795]], "relaxed_in": "r²SCAN+rVV10", "starting_structure": "a calculated one from the Alexandria database"}, "ground_state": {"method": "r²SCAN+rVV10", "program": "dft", "energy_above_hull_meV_per_atom": 68, "magnetic_order": "none"}, "notes_on_the_results": {"notes": ["By Löwdin's projections, Cu's d orbitals hold 9.71 electrons, and dxy + dx²−y² − (dxz + dyz)/2 − dz² is +0.02, with z along the axis of Vzz. These counts move charge from anions to cations, so they compare only between sites with like neighbours, and to about 0.03 electron. A positive imbalance makes Vzz more positive, but uneven p orbitals, which aren't counted, often outweigh it."]}, "run_times": {"this_property": ["r²SCAN+rVV10 single point with electric field gradients (14 atoms, 120 k-points): 12 s on 16 vCPUs (AMD EPYC).", "r²SCAN+rVV10 single point (14 atoms, 120 k-points): 9 s on 16 vCPUs (AMD EPYC).", "Together these used 5.6 vCPU-minutes."]}}